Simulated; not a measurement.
{"film": "NiAl", "face": "NiAl(110)", "precursor": "Ni(dmap)2", "co_reactants": ["Al(CH3)3", "H2"], "abbreviations": {"Hdmap": "1-dimethylamino-2-propanol, C5H13NO", "dmap": "1-dimethylamino-2-propoxide, C5H12NO"}, "about": "A calculated cycle of thermal atomic layer deposition (ALD), in growth on one face of the film itself, so it says nothing of nucleation on another material. Its values are calculated, and use a measurement only where they say so. The precursor and the process may never have been tried, and volatility wasn't calculated. * marks an adsorbed species, (g) a gas and (s) a solid. Formulas show which atoms are joined, and no multiple bonds.", "caveat": "In rev-vdW-DF2's tests of this slab with Cl, CO and an adatom, a finer k-mesh than the energies' moved an energy of adsorption by up to 0.02 eV (1.2%), a wider cell (where the site was the same) by 0.01 eV (1.1%), and more held layers by 0.04 eV (2.9%), where the percentages are of those energies' mean size.", "series": ["Thermal ALD on NiAl(110) with Al(CH3)3 and then H2, in which the metal's precursor changes", "Thermal ALD on NiAl(110) from Ni(dmap)2, in which the co-reactant changes", "Thermal ALD from Ni(dmap)2 and Al(CH3)3 and then H2, in which the film or its face changes"], "conditions": "Ni(dmap)2 at 10 Pa for 2 s, then Al(CH3)3 at 100 Pa for 10 s, then H2 at 100 Pa for 10 s, each followed by 5 s in vacuum. Single Al(CH3)3 units are in equilibrium with larger molecules, which are taken to land as such units with no barrier.", "method": {"slab": "The slab was cut from the crystal at rev-vdW-DF2's lattice (a = 2.881 Å), and is 6.2 Å thick, with its lowest 50% of atoms held and Al and Ni outermost. In rev-vdW-DF2 it had the lowest surface energy of 8 endings of 5 low-index faces that aren't polar, each in its smallest cell, at chemical potentials midway between those of the film's equilibria with its two neighbouring solids.", "dft": "Plane-wave PAW DFT in our DFT code. Each adsorbed fragment and each step was calculated alone on a slab about 11 to 14 Å wide. Learned potentials proposed poses and paths, and rev-vdW-DF2 gave the structures and the adsorbates' harmonic vibrations. r²SCAN+rVV10, optB88-vdW and RPBE are single points on those. optB88-vdW is close kin to rev-vdW-DF2, so their agreement shows little. RPBE has no dispersion, and can leave a molecule unbound on those structures, which acts as a false barrier to its landing, so its kinetics means little for bulky precursors.", "network": "The steps were listed by rule: the loss of each ligand, the scissions of small fragments, chosen transfers of H and of ligands, and the ways to volatile products. A step outside that list may be faster. A metal complex or silane that any of our cycles doses is taken only in the pose in which it lands, even where a step makes it on the face. Some have a form that is lower by 0.2 to about 2 eV, so such a step can be far too slow. A larger ligand breaks down only by the one or two routes that a rough search with the learned potential PET-MAD found easiest, and takes H in one order. That choice matters: for one Ru precursor, adding other cycles' carbon fragments cut the growth 7 to 600 times, and the precursor's own deposition thousands of times. The co-reactant by itself runs on all this cycle's steps, which depend on the precursor's ligands, so its own deposit, and whether growth counts as self-limited, can differ greatly between cycles on one face.", "rates": "Harmonic transition-state theory, on the adsorbates' own modes less a saddle's lowest, with those under 50 cm⁻¹ raised to that, and ideal gases with their full entropy. There's no tunnelling, and equivalent paths count once. Diffusion and a molecule's landing in its adsorbed state are assumed to have no barrier. An atom joins or leaves a solid, with no barrier, as a bare adatom. On a flat face a lone one usually lies well above the solid, so the last ligand may leave more easily at a real step or island. A metal atom can also do so with one of the face's O, as at a kink, and in a further run with one halogen. Either can give etching, which may or may not be real. Where DFT's layers of a compound film's own elements, or of Al or Zn, gather into islands, atoms also pass straight between those and the solids, which can speed etching as well as growth, though a step's values are a lone adatom's. Other atoms first have to leave theirs.", "simulation": "Our own mean-field rate equations, with 15 sites a nm² and nothing fitted to measurements, ran from the clean face for up to 100 cycles. Residues can go on building up for thousands, so even a growth that isn't marked as still changing may later fall, or stop. By-products never return, one with a metal, Si or B but no C or H leaves no faster than its vapour pressure in that functional allows (where it isn't also a reactant, and the calculated solids and 100 Pa of O2 can make it up; RPBE's is often many powers of ten above the others', and can give false etching), and the face keeps its structure. In a cycle, residues stay on top and block the face, and a solid that their chemical potentials favour is only noted. The precursor was also run by itself, on the steps that all its cycles on this face share, and once more with its metal's carbides, nitrides, oxides and phosphides free to grow and one atomic layer of the film within reach. Any carbon of its own can also become graphite, with no barrier, in a third such run, and in no other. In those three its own O, and its N except on a nitride, are crowded as its other fragments are. No other solid has a surface of its own, so the model can miss the growth of an oxide that ends a real window. The cycles ended sooner only where they repeated exactly, or were very slow to integrate. Any others are marked as still changing if their deposit varied by over 5% plus 0.005 atoms a nm² in the last 30, unless they swing. A swing's mean can depend on the time steps. The metal and each calculated compound of the film's two elements can grow, with no barrier to nucleation or to mixing, though a bare metal atom reaches a compound only through its pure solid, and one atomic layer of the earlier film can react in each cycle, or in the whole of a reactant's run by itself. Many windows rest on that depth. Bare foreign adatoms that are under 1e-20 a site name no solid, unless the face also holds islands of them, or bare carbon chains.", "crowding": "A fragment's binding weakens as in DFT's layers of it, or of one with the same two or more atoms other than H, and steeply beyond the densest, which a small cell can make too sharp for a large ligand. Any other, and NH3, is raised by the layer's spreading pressure times its van der Waals footprint, and if it's volatile by at most its binding. Any attraction in DFT's layers is left out, unless single atoms gather into islands. A gas with a calculated vapour pressure counts as volatile above 1e-4 Pa, a sharp switch that can itself start or stop the growth. Only this cycle's own layers lend their curves, so another cycle on this face may crowd the same fragment differently. A molecule that may lie on top of the layer takes almost no room, so one that evaporates slowly can pile up past a layer. A metal complex's saddle is raised as its reactants are, and any other by the mean of its two sides. There are no hydrogen bonds between unlike species, so NH3 and H2O are hindered too much. In 5678 of our rev-vdW-DF2 calculations of a fragment or a saddle in a layer of another, made after this rule was chosen, the mean rise was 0.52 eV, and 0.80 eV by this rule, whose mean error was 0.50 eV (77% of the rises' mean size). 40% of those layers were of O, CO, Cl or F, and 75% on pure metals. A full layer can jam, since a step's products need their whole size in it, which can give a false lack of growth. Growth can be very sensitive to those sizes: making one residue 7% smaller cut one cycle's a hundredfold, and giving fragments that differ only in H their own sizes, in place of one, moved some onsets by over 200 K, in several functionals alike. The model also assumes that H crowds only H, that bare metal atoms crowd only each other, that a co-reactant's own O, N, halogen, Si, B, Al or Zn species crowd only each other (but for O beside a halide or oxide precursor), and that all the rest crowd each other. In DFT's layers those groups do crowd each other. The assumption stands in for a real layer's defects and for reactions on top of it, so the groups' amounts can add up to more than a real face holds. One further run has a single group. Where a layer was calculated in two cells, and its lone fragment binds more strongly in the wider one than in the narrower, that gain is left out, as is any smaller repulsion."}, "checks_against_measurements": ["This model missed our pass mark against published processes (70% of each outcome right, and temperatures within 50 K, better than guessing their median and 75% in order). So did an earlier version, whose cases guided its changes. It ran at its own doses, on flat faces, and is fitted to no case, but wasn't built blind to any. Growth counted, self-limited or not, at any temperature that the paper tried, unless one foreign solid stayed favoured. The figures are rev-vdW-DF2's. Its new cases are too few for a pass. Of 6 processes that grew the metal, it grew it in 3, but all of those are just old cases with one more dose. In 6 that grew an oxide or a nitride, it grew no metal, but nothing else either. For 7 precursors, its temperatures of decomposition were a mean 219 K from the published ones (42% of the absolute temperature; +162 K with its sign), or 120 K (23%; +40 K) if their carbon can become graphite, against 85 K for guessing their median. Many of the published ones are only upper bounds, and one is disputed. On the old cases, which are no test of the changes, it grew the metal in 19 of the 24 that did (RPBE in 4, and rev-vdW-DF2 in 2 if every adsorbate crowds every other), and wrongly in 3 of the 11 that didn't. It was off by 78 K (16%; +58 K) in 18 lowest reported temperatures of growth, against 47 K for guessing, and by 267 K (50%; +255 K) in 8 of decomposition, or 126 K (24%; +37 K) with graphite, against 86 K. Temperatures outside 50 to 650 °C count as those ends, and without graphite 9 of the 15 precursors didn't decompose below 650 °C. Most of the processes that grew the metal burn the ligands of Ru, Rh or Ir, and none confirms the model's growth from a chloride, or of a silicide or an aluminide.", "Against the tabulated enthalpies of 26 whole reactions of 12 precursors (halides, carbonyls and RuO₄), for each molecule of precursor, the mean absolute error was 1.57 eV (47% of the mean size) in rev-vdW-DF2, 1.59 (47%) in r²SCAN+rVV10, 1.94 (57%) in optB88-vdW and 1.76 (52%) in RPBE. Every one was too far uphill in every method, so the methods' spread doesn't show this error. VASP repeated three of them in all but RPBE, and was a further 0.05 to 0.36 eV uphill (2% to 13% of the error). In rev-vdW-DF2, 93 differences between them of over 0.3 eV (5.1 on average) were 15% off, and 95% had the right sign. So rev-vdW-DF2 missed our pass mark (0.5 eV and 15%). For 3 that burn two precursors' ligands, the mean absolute error was 5.53 eV (8.9% of the mean size) in rev-vdW-DF2, 4.46 (7.1%) in r²SCAN+rVV10, 5.67 (9.1%) in optB88-vdW and 4.88 (7.8%) in RPBE. So rev-vdW-DF2 missed our pass mark (the same).", "Against 15 barriers of small molecules on Ru, Rh, Ir and NiAl, derived from measurements (three are those of functionals that match molecular beams, one of them RPBE), the mean absolute error was 0.41 eV (46% of the mean size) in rev-vdW-DF2, 0.50 (55%) in r²SCAN+rVV10, 0.35 (39%) in optB88-vdW and 0.16 (18%) in RPBE. On average rev-vdW-DF2 put the 7 from the gas 0.56 eV (77%) too low, the 5 splittings on the surface 0.29 eV (31%) too low and the 3 recombinations 0.28 eV (22%) too high. In rev-vdW-DF2, 29 differences between them of over 0.2 eV (0.87 on average) were 58% off, and 86% had the right sign. So rev-vdW-DF2 missed our pass mark (0.2 eV and 25%, with differences under 50% off and 85% right in sign). RPBE met it. Trends between faces are barely tested. No measured case had a halogen, a precursor or a large ligand, or was on Mo or a silicide.", "Against 9 binding energies of H, O and small molecules on Ru, Rh and Ir, derived from measurements, the mean absolute error was 0.33 eV (29% of the mean size) in rev-vdW-DF2, 0.49 (43%) in r²SCAN+rVV10, 0.33 (29%) in optB88-vdW and 0.29 (25%) in RPBE. In rev-vdW-DF2, all of them were too strong. RPBE's error is mostly that of NH₃ and two alkanes, which it binds too weakly or not at all. In rev-vdW-DF2, 7 differences between them of over 0.2 eV (0.61 on average) were 25% off, and 100% had the right sign. So rev-vdW-DF2 missed our pass mark (0.2 eV and 25%, with differences under 50% off and 85% right in sign). Trends between faces are barely tested. No measured case had a halogen, a precursor or a large ligand, or was on Mo or a compound."], "this_network": {"fragments": 87, "steps": {"with a saddle": 132, "with no saddle on their lowest proposed path": 2, "with an estimated top": 2, "dropped, since a fragment of theirs falls apart by itself": 1}, "layers": 20}, "how_steps_are_given": "Each functional's list is the reaction energy and the barrier (electronic, in eV), and log10 of the rate constant per second at 200, 300 and 400 °C. All are for the bare face, and count from reactants that lie apart, so crowding changes them. A rate is the constant times each reactant's coverage, and a landing's is for one site at its dose's pressure. The bonds and the prefactor are rev-vdW-DF2's, and the prefactor goes with the electronic barrier at 300 °C. The lists of fastest steps rank only scissions, chosen transfers and desorption, and not additions or most other reverse steps, which may be faster.", "cycle": {"simulation": "rev-vdW-DF2's at 150 °C", "outcome": "self-limited growth, off the film's composition, with solid C favoured", "its last cycle's balance for each Ni atom, to two figures, without traces but with side reactions, which an endless supply of gas can make huge": "Ni(dmap)2(g) + 1.6 Al(CH3)3(g) → 0.066 Ni3Al(s) + 0.8 Ni(s) + 1.6 Al(dmap)(CH3)2(g) + 0.22 Hdmap(g) + 0.23 CH3N(CH3)CH2C(CH3)O(g) + 0.77 C2H2(g) + 1.6 H2(g) + 0.058 CH4(g)", "route": "One closed route along that cycle's net flows, for one unit of Ni. Others run beside it, so its net reaction needn't be the balance. On balance this route takes up no H2.", "net": {"reaction": "Ni(dmap)2(g) + 2 Al(CH3)3(g) → Ni(s) + 2 Al(dmap)(CH3)2(g) + C2H2(g) + 2 H2(g)", "electronic energy, and free energy at 200, 300 and 400 °C with each gas at 1 bar, in eV": {"rev-vdW-DF2": [-0.9, -2.22, -2.42, -2.63], "r²SCAN+rVV10": [-0.7, -2.02, -2.22, -2.43], "optB88-vdW": [-0.96, -2.27, -2.47, -2.68], "RPBE": [-0.64, -1.95, -2.16, -2.37]}, "agreement": "The functionals agree on the sign at 300 °C, where they differ by up to 0.31 eV, or 13% of its mean size.", "by_other_methods": {"about": "Enthalpy at 298 K, partly from measurement. The gases and the solid's free atoms are in each method, in Gaussians, with rev-vdW-DF2's vibrations. The atoms condense by their elements' measured enthalpies of sublimation (CRC Handbook, 2000), and a compound forms from its elements in rev-vdW-DF2. It has no spin–orbit coupling, whose lowering of a heavy atom would put deposition further downhill. No rate or simulation uses it. Against the tabulated enthalpies of 12 reductions of gaseous halides and oxides by H₂, the mean absolute error was 0.46 eV (20% of the mean size) in ωB97M-V, 0.55 (23%) in ωB97M(2) and 0.35 (15%) in CCSD(T). So ωB97M-V missed our pass mark (0.5 eV and 15%). On the 26 reactions by which the slabs' methods were checked, the mean absolute error was 0.72 eV (21% of the mean size) in ωB97M-V, 0.85 (25%) in ωB97M(2) and 0.32 (9.4%) in CCSD(T). On the 3 that burn ligands, the mean absolute error was 1.68 eV (2.7% of the mean size) in ωB97M-V, 1.68 (2.7%) in ωB97M(2) and 0.32 (2.1%) in CCSD(T) (on the 1 that gave a value). No scored case had Rh or Ir. The double hybrid ωB97M(2) can break down on Ni and Co complexes: it gives 4.0 eV for Ni(CO)4 → Ni + 4 CO, over twice CCSD(T)'s 1.9. No scored case had Co.", "enthalpy_at_25_°C_eV": {"CCSD(T)": -1.02, "ωB97M-V": -1.52, "ωB97M(2)": -0.61}}}, "doses": [{"dose": "Ni(dmap)2", "sum": "Ni(dmap)2(g) + 2 Al(CH3)* → Ni(s) + 2 Al(dmap)(CH3)*", "steps": [{"step": "Ni(dmap)2(g) → Ni(dmap)2*", "rev-vdW-DF2": [-2.03, 0.0, 3.7, 3.7, 3.6], "r²SCAN+rVV10": [-2.5, 0.0, 3.7, 3.7, 3.6], "optB88-vdW": [-2.34, 0.0, 3.7, 3.7, 3.6], "RPBE": [-0.29, 0.0, 1.4, 1.1, 0.9]}, {"step": "Ni(dmap)2* → Ni(dmap)* + dmap*", "note": "Its top is the highest of several saddles.", "rev-vdW-DF2": [-1.38, 4.5, 5.8, 6.8], "r²SCAN+rVV10": [-0.97, 1.1, 0.6, 2.6, 4.0], "optB88-vdW": [-1.29, 3.9, 5.3, 6.3], "RPBE": [-1.08, 4.0, 5.4, 6.5], "bonds_at_the_saddle": "Ni–O 1.93 Å", "log10_prefactor": 12.3}, {"step": "Ni(dmap)* → Ni* + dmap*", "rev-vdW-DF2": [0.48, 0.83, 4.9, 6.4, 7.4], "r²SCAN+rVV10": [0.64, 0.94, 3.7, 5.4, 6.6], "optB88-vdW": [0.46, 0.81, 5.1, 6.5, 7.5], "RPBE": [0.75, 0.94, 3.7, 5.4, 6.6], "bonds_at_the_saddle": "Ni–N 2.71 Å", "log10_prefactor": 13.7}, {"step": "Al(CH3)* + dmap* → Al(dmap)(CH3)*", "times": "2", "note": "Its lowest proposed path had no saddle. Any further barrier is the height of a pose on that path over the lowest one.", "rev-vdW-DF2": [-0.76, 0.15, 11.4, 11.8, 12.0], "r²SCAN+rVV10": [0.24, 10.4, 10.9, 11.3], "optB88-vdW": [-0.8, 0.1, 11.9, 12.2, 12.4], "RPBE": [-0.86, 0.13, 11.6, 11.9, 12.1], "log10_prefactor": 13.0}, {"step": "Ni* → Ni(s)", "reaction_energy_eV": {"rev-vdW-DF2": -0.96, "r²SCAN+rVV10": -1.2, "optB88-vdW": -0.92, "RPBE": -0.87}}]}, {"dose": "Al(CH3)3", "sum": "2 Al(dmap)(CH3)* + 2 Al(CH3)3(g) → 2 Al(dmap)(CH3)2(g) + 2 Al(CH3)* + C2H2(g) + 2 H2(g)", "steps": [{"step": "Al(CH3)3(g) → Al(CH3)3*", "times": "2", "rev-vdW-DF2": [-0.91, 0.0, 5.0, 4.9, 4.9], "r²SCAN+rVV10": [-1.08, 0.0, 5.0, 4.9, 4.9], "optB88-vdW": [-0.93, 0.0, 5.0, 4.9, 4.9], "RPBE": [0.05, 0.05, -0.9, -0.6, -0.3]}, {"step": "Al(CH3)3* → Al(CH3)2* + CH3*", "times": "2", "rev-vdW-DF2": [-0.11, 0.13, 11.9, 12.1, 12.2], "r²SCAN+rVV10": [-0.26, 0.06, 12.5, 12.6, 12.7], "optB88-vdW": [0.0, 0.21, 11.0, 11.4, 11.6], "RPBE": [-0.08, 0.19, 11.2, 11.6, 11.8], "bonds_at_the_saddle": "Al–C 2.90 Å", "log10_prefactor": 13.2}, {"step": "Al(CH3)2* → Al(CH3)* + CH3*", "times": "2", "rev-vdW-DF2": [0.25, 0.42, 7.2, 8.0, 8.5], "r²SCAN+rVV10": [0.08, 0.36, 7.8, 8.5, 8.9], "optB88-vdW": [0.37, 0.45, 6.8, 7.7, 8.2], "RPBE": [0.39, 0.56, 5.7, 6.7, 7.4], "bonds_at_the_saddle": "Al–C 3.01 Å", "log10_prefactor": 11.7}, {"step": "Al(dmap)(CH3)* + CH3* → Al(dmap)(CH3)2*", "times": "2", "rev-vdW-DF2": [0.12, 0.53, 6.6, 7.7, 8.4], "r²SCAN+rVV10": [0.37, 4.4, 5.9, 6.9], "optB88-vdW": [-0.03, 0.42, 7.8, 8.6, 9.2], "RPBE": [0.14, 0.48, 7.2, 8.1, 8.8], "bonds_at_the_saddle": "Al–C 2.13 Å", "log10_prefactor": 12.3}, {"step": "Al(dmap)(CH3)2* → Al(dmap)(CH3)2(g)", "times": "2", "rev-vdW-DF2": [1.43, 1.43, 3.8, 6.3, 8.0], "r²SCAN+rVV10": [1.53, 1.53, 2.7, 5.4, 7.3], "optB88-vdW": [1.56, 1.56, 2.4, 5.1, 7.0], "RPBE": [-0.23, 0.0, 13.0, 13.1, 13.1], "log10_prefactor": 18.9}, {"step": "CH3* → CH2* + H*", "times": "2", "rev-vdW-DF2": [0.4, 0.87, 5.1, 6.5, 7.5], "r²SCAN+rVV10": [0.36, 0.89, 5.0, 6.4, 7.5], "optB88-vdW": [0.43, 0.92, 4.6, 6.1, 7.2], "RPBE": [0.53, 0.96, 4.2, 5.8, 6.9], "bonds_at_the_saddle": "C–H 1.88 Å", "log10_prefactor": 14.2}, {"step": "CH2* → CH* + H*", "times": "2", "rev-vdW-DF2": [-0.35, 0.29, 10.6, 11.1, 11.4], "r²SCAN+rVV10": [-0.42, 0.27, 10.8, 11.2, 11.5], "optB88-vdW": [-0.31, 0.34, 10.1, 10.6, 11.0], "RPBE": [-0.32, 0.3, 10.5, 11.0, 11.3], "bonds_at_the_saddle": "C–H 1.61 Å", "log10_prefactor": 13.6}, {"step": "2 CH* → C2H2*", "rev-vdW-DF2": [-0.52, 0.97, 2.6, 4.4, 5.7], "r²SCAN+rVV10": [-0.52, 1.05, 1.7, 3.7, 5.1], "optB88-vdW": [-0.5, 0.96, 2.7, 4.5, 5.8], "RPBE": [-0.55, 0.98, 2.5, 4.3, 5.6], "bonds_at_the_saddle": "C–C 2.20 Å", "log10_prefactor": 13.0}, {"step": "C2H2* → C2H2(g)", "rev-vdW-DF2": [2.15, 2.15, -5.3, -1.4, 1.3], "r²SCAN+rVV10": [2.46, 2.46, -8.5, -4.1, -1.0], "optB88-vdW": [2.06, 2.06, -4.3, -0.6, 2.0], "RPBE": [1.46, 1.46, 2.0, 4.6, 6.5], "log10_prefactor": 17.5}, {"step": "2 H* → H2*", "times": "2", "note": "Its top is the highest of several saddles.", "rev-vdW-DF2": [0.57, 5.4, 6.9, 7.9], "r²SCAN+rVV10": [0.86, 0.87, 4.4, 6.1, 7.3], "optB88-vdW": [0.44, 5.5, 7.0, 8.0], "RPBE": [0.36, 0.74, 5.8, 7.3, 8.3], "bonds_at_the_saddle": "H–H 1.26 Å", "log10_prefactor": 13.8}, {"step": "H2* → H2(g)", "times": "2", "rev-vdW-DF2": [0.04, 0.04, 11.8, 11.7, 11.6], "r²SCAN+rVV10": [0.04, 0.04, 11.8, 11.7, 11.6], "optB88-vdW": [0.05, 0.05, 11.6, 11.6, 11.5], "RPBE": [-0.01, 0.0, 12.3, 12.1, 11.9], "log10_prefactor": 12.0}]}]}, "competing_reactions": {"fastest_steps_of_each_reactant_and_ligand": {"Ni(dmap)2*": [{"step": "Ni(dmap)2* + H* → Ni(dmap)* + Hdmap*", "note": "Its top isn't a converged saddle, but is held where a learned potential's was.", "rev-vdW-DF2": [-0.63, 0.47, 9.6, 10.4, 10.9], "r²SCAN+rVV10": [-0.05, 1.07, 3.1, 5.0, 6.4], "optB88-vdW": [-0.51, 0.57, 8.5, 9.4, 10.1], "RPBE": [-0.94, 0.54, 8.9, 9.8, 10.4], "log10_prefactor": 14.5}, {"step": "Ni(dmap)2* → Ni(dmap)* + dmap*", "values": "as above"}, {"step": "Ni(dmap)2* → Ni(CH3N(CH3)CH2C(CH3)O)(dmap)* + H*", "rev-vdW-DF2": [-0.59, 1.31, 0.3, 2.4, 4.0], "r²SCAN+rVV10": [-0.41, 1.27, 0.7, 2.8, 4.3], "optB88-vdW": [-0.4, 1.44, -1.0, 1.4, 3.1], "RPBE": [0.15, 1.71, -3.9, -1.0, 1.0], "bonds_at_the_saddle": "C–H 1.67 Å", "log10_prefactor": 14.0}, {"step": "Ni(dmap)2* → Ni(dmap)2(g)", "rev-vdW-DF2": [2.03, 2.03, -3.2, 0.3, 2.8], "r²SCAN+rVV10": [2.5, 2.5, -8.2, -3.8, -0.7], "optB88-vdW": [2.34, 2.34, -6.5, -2.4, 0.5], "RPBE": [0.29, 0.29, 13.0, 13.1, 13.1], "log10_prefactor": 18.2}], "Al(CH3)3*": [{"step": "Al(CH3)3* → Al(CH3)2* + CH3*", "values": "as above"}, {"step": "Al(CH3)3* → Al(CH3)3(g)", "rev-vdW-DF2": [0.91, 0.91, 8.6, 10.2, 11.2], "r²SCAN+rVV10": [1.08, 1.08, 6.8, 8.6, 9.9], "optB88-vdW": [0.93, 0.93, 8.4, 10.0, 11.0], "RPBE": [-0.05, 0.0, 13.0, 13.1, 13.1], "log10_prefactor": 18.2}], "H2*": [{"step": "H2* → H2(g)", "values": "as above"}, {"step": "H2* → 2 H*", "note": "Its top is the highest of several saddles.", "rev-vdW-DF2": [-0.57, 0.21, 8.8, 9.0, 9.2], "r²SCAN+rVV10": [-0.86, 0.01, 10.9, 10.8, 10.7], "optB88-vdW": [-0.44, 0.33, 7.5, 8.0, 8.3], "RPBE": [-0.36, 0.38, 6.9, 7.5, 7.9], "bonds_at_the_saddle": "H–H 1.26 Å", "log10_prefactor": 10.9}], "dmap*": [{"step": "dmap* → CH3N(CH3)CH2C(CH3)O* + H*", "rev-vdW-DF2": [0.56, 1.2, 1.7, 3.6, 5.0], "r²SCAN+rVV10": [0.49, 1.2, 1.7, 3.7, 5.1], "optB88-vdW": [0.65, 1.3, 0.6, 2.8, 4.3], "RPBE": [0.83, 1.3, 0.6, 2.8, 4.3], "bonds_at_the_saddle": "C–H 1.73 Å", "log10_prefactor": 14.2}], "CH3*": [{"step": "CH3* → CH2* + H*", "values": "as above"}, {"step": "CH3* → CH3(g)", "rev-vdW-DF2": [1.69, 1.69, -0.5, 2.4, 4.4], "r²SCAN+rVV10": [1.69, 1.69, -0.6, 2.4, 4.4], "optB88-vdW": [1.59, 1.59, 0.5, 3.3, 5.2], "RPBE": [1.12, 1.12, 5.5, 7.4, 8.7], "log10_prefactor": 17.2}]}, "the_precursor_alone": {"about": "One dose and purge of the precursor on the clean face at 400 °C, in rev-vdW-DF2's simulation.", "gases_given_off_less_taken_up_per_nm2": {"CH3N(CH3)CH2C(CH3)O(g)": 17000, "Ni(dmap)2(g)": -16000, "Hdmap(g)": 15000, "H2(g)": 1200, "CH3NCH2(g)": 7.0, "CH3CCH(g)": 6.4, "C2H2(g)": 1.8}, "left_on_each_nm2": {"O*": 7.7, "C2*": 0.39}, "one_of_its_routes": "Ni(dmap)2(g) → Ni(s) + Hdmap(g) + CH3N(CH3)CH2C(CH3)O(g)", "steps": [{"step": "Ni(dmap)2(g) → Ni(dmap)2*", "values": "as above"}, {"step": "Ni(dmap)2* + H* → Ni(dmap)* + Hdmap*", "values": "as above"}, {"step": "Ni(dmap)* → Ni* + dmap*", "values": "as above"}, {"step": "Hdmap* → Hdmap(g)", "rev-vdW-DF2": [9.7], "r²SCAN+rVV10": [1.21, 1.21, 5.3, 7.4, 8.8], "optB88-vdW": [1.22, 1.22, 5.2, 7.3, 8.8], "RPBE": [13.1, 13.1], "log10_prefactor": 18.0}, {"step": "dmap* → CH3N(CH3)CH2C(CH3)O* + H*", "values": "as above"}, {"step": "CH3N(CH3)CH2C(CH3)O* → CH3N(CH3)CH2C(CH3)O(g)", "rev-vdW-DF2": [1.59, 1.59, 7.0, 8.9], "r²SCAN+rVV10": [1.77, 1.77, 2.3, 5.4, 7.6], "optB88-vdW": [6.0, 8.1], "RPBE": [-0.18, 0.0, 13.1, 13.1]}, {"step": "Ni* → Ni(s)", "values": "as above"}]}, "by_thermodynamics": {"about": "Each reactant's most favourable overall reaction by itself or with the film, whatever its rate, among the calculated solids and this network's gases, by rev-vdW-DF2's free energy at 300 °C.", "Ni(dmap)2": {"reaction": "59/6 NiAl(s) + Ni(dmap)2(g) → 13/6 Ni5Al3(s) + 2/3 Al2O3(s) + 2 AlN(s) + 4 C(s) + 6 CH4(g)", "electronic energy, and free energy at 200, 300 and 400 °C with each gas at 1 bar, in eV": {"rev-vdW-DF2": [-13.18, -16.65, -17.25, -17.84], "r²SCAN+rVV10": [-13.57, -17.03, -17.64, -18.23], "optB88-vdW": [-14.14, -17.61, -18.21, -18.8], "RPBE": [-12.12, -15.58, -16.19, -16.78]}, "agreement": "The functionals agree on the sign at 300 °C, where they differ by up to 2.02 eV, or 12% of its mean size."}, "Al(CH3)3": {"reaction": "2 NiAl(s) + Al(CH3)3(g) → Ni2Al3(s) + 3/4 C(s) + 9/4 CH4(g)", "electronic energy, and free energy at 200, 300 and 400 °C with each gas at 1 bar, in eV": {"rev-vdW-DF2": [-1.76, -2.04, -2.1, -2.16], "r²SCAN+rVV10": [-1.78, -2.06, -2.12, -2.18], "optB88-vdW": [-1.71, -1.98, -2.04, -2.1], "RPBE": [-1.58, -1.86, -1.92, -1.98]}, "agreement": "The functionals agree on the sign at 300 °C, where they differ by up to 0.20 eV, or 10% of its mean size."}, "H2": "none"}, "decomposition_in_the_gas": {"method": "Single points in Gaussian bases in our DFT code, on PBE0-D3(BJ) structures, for the single steps that a search with the learned potential OrbMol-v2 found likeliest. Saddles have transition-state theory's rates, and bonds that break without one a ceiling, from rejoining at every collision. The rates are for 10 Pa of the vapour in 100 Pa of N2, and are forward ones alone, so less is lost where the products rejoin. Surfaces, chains and routes of several steps aren't counted, and can be far faster. Against 5 measured rates of silanes' and aluminium alkyls' eliminations at high pressure, the rates were off by a mean factor of 18.1 in ωB97M-V, 19.8 in PBE0-D3(BJ) and 86.0 in r²SCAN-D4. As free-energy barriers, in ωB97M-V, 8 differences between them of over 0.2 eV (0.68 on average) were 29% off, and 100% had the right sign. So ωB97M-V missed our pass mark (tenfold, with differences under 50% off and 85% right in sign). No transition metal's rate was checked, nor the slowing at low pressure. These rates aren't in the simulation.", "Ni(dmap)2": {"fastest_at_400_°C": "Ni(dmap)2 → NiH(dmap) + CH3N(CH3)CH2C(CH3)O", "doubts": ["Some of these results are doubtful; see the notes after them."], "log10 of the calculated channels' forward rate per second at 200, 300 and 400 °C": {"ωB97M-V": [-4.7, -1.4, 0.9], "PBE0-D3(BJ)": [-3.3, -0.3, 1.9], "r²SCAN-D4": [-3.3, 0.2, 2.5], "ωB97M(2)": [-8.7, -3.2, 0.1], "CCSD(T)": [-6.8, -1.6, 0.8]}, "notes_on_the_results": {"doubts": ["The total lacks Ni(dmap)2 → Ni(dmap)(CH3) + CH3N(CH3)CH2CHO, which has no rate but may be faster.", "The fastest channel, Ni(dmap)2 → NiH(dmap) + CH3N(CH3)CH2C(CH3)O, needs a change of spin, so its real rate may be lower by many powers of ten.", "ωB97M-V's energy of Ni(dmap)2 → NiH(dmap) + CH3N(CH3)CH2C(CH3)O is 44 kJ/mol below CCSD(T)'s 293 (both electronic), so the main value is unsure.", "The energy of Ni(dmap)2 → NiH(dmap) + CH3N(CH3)CH2C(CH3)O by ωB97M(2) lies 49 kJ/mol outside the other functionals' 243 to 262 (all electronic). Either side may be wrong."]}}, "Al(CH3)3": {"fastest_at_400_°C": "Al(CH3)3 → Al(CH3)2 + CH3", "log10 of a ceiling on the calculated channels' forward rate per second at 200, 300 and 400 °C": {"ωB97M-V": [-21.6, -14.8, -9.9], "PBE0-D3(BJ)": [-18.9, -12.6, -8.1], "r²SCAN-D4": [-17.6, -11.4, -7.1], "ωB97M(2)": [-21.1, -14.3, -9.6], "CCSD(T)": [-20.3, -13.7, -9.0]}}, "H2": {"fastest_at_400_°C": "H2 → 2 H", "log10 of a ceiling on the calculated channels' forward rate per second at 200, 300 and 400 °C": {"ωB97M-V": [-39.8, -31.6, -25.8], "PBE0-D3(BJ)": [-38.0, -30.1, -24.5], "r²SCAN-D4": [-39.4, -31.3, -25.6], "ωB97M(2)": [-39.8, -31.6, -25.8], "CCSD(T)": [-40.2, -31.9, -26.1]}}}}, "simulated_growth": {"about": "Simulated every 25 °C. Growth is the metal's atoms a nm² in the last cycle, and counts from 0.15. It's unlimited, as in chemical vapour deposition, if it's over 30 or if a dose of the precursor by itself still deposits over a quarter as much after 200 to 1,900 s of it, on the shared steps, which lack any traps or routes that this cycle's add. That deposit may then still be changing, by tenfold or more. What one reactant deposits otherwise is named at about that share, and etching is a net loss of the metal. Such rates assume an endless supply of gas. Self-limited growth needn't be saturated, since the cycle may clear the residues that stop a reactant by itself. A window is where growth is self-limited, the metal's share of the deposit is within 9 at.% of the film's, the precursor doesn't go on depositing with its residues, and no foreign solid is named. One is named only if it's favoured at the end of every dose (in unlimited growth, of the precursor's), among the elements and the incomplete set of compounds, nearly all binary, that were calculated. The face also has to hold over one atom a nm² of each of its foreign elements, even if only in whole ligands, so a solid may be favoured within a window too. Of several, the one that gains most for each of its atoms is named, though another may be more stable. Where the cycles swing, and no solid passes that test in all of them, one that passes it in over half of them is named. Wherever growth passed those tests as self-limited, up to five cycles were also run with the precursor's dose 100 times as long, and likewise with that of any co-reactant with Al or Zn. The precursor's part of a deposit is its metal, and that co-reactant's is all the rest. Unless that part was then under 4.5 atoms a nm², or under 7.5 times the usual growth, whole runs followed with the dose 10 and 100 times as long, and one that swings gives its mean. A rise from one length to the next is steep if each usual dose's length adds over 0.15 atoms a nm², and over a quarter of the usual growth. Growth doesn't count as self-limited where that part passes 45 atoms a nm² (80 for the precursor on a metal, with a co-reactant of Si or B, or with one of Al or Zn where the precursor alone deposits under 0.15) with or after a steep rise, even if it then levels off. Where the hundredfold dose gave under 45, but over 13.5 and over 22.5 times the usual growth, a dose 1,000 times as long was run too, which counts only if its own rise is steep. All those runs start from the clean face, which a longer dose can poison sooner, so a rise can be missed. The amounts are given up to 400 °C, and not for the further runs. All four functionals put every checked deposition from a halide, a carbonyl or RuO4 too far uphill, by about half of its enthalpy's mean size, so a lack of growth, or etching, may be false even where they agree.", "doubt": "Any metal from the precursor by itself grows at this compound face's rates, though it would soon cover the face, so such growth may be false. The precursor's carbon has no sink in the model's main runs, so any that stays shuts the face, and limits the growth by assumption. A lack of deposition by the precursor alone, or a window's upper end, is therefore no sign that it's stable. In the other limit, if its carbon can also become graphite with no barrier, which may be too easy, the precursor alone first goes on depositing at 75 °C in rev-vdW-DF2. Only bare C atoms and chains become graphite, so any other fragments can jam the face, and delay that by over 100 K. Only thresholds tell the two apart, so it may still rise in step with the dose. At 250 °C in r²SCAN+rVV10; 375 to 400 °C in optB88-vdW the cycles don't settle, but swing, and their mean is given. Such swings need the model's uniform layer, and may not be real. In rev-vdW-DF2 at 375 to 400 °C a dose converts or removes nearly all of the main solid in the one layer within reach, so with a deeper reach it might go on. Near or below the simulated amounts of O*, DFT's layers rebuild the face or react, so their saturation is unsure, and a real face may go on reacting.", "rev-vdW-DF2": {"outcomes": {"50 °C": "no growth of NiAl, with solid C favoured", "75 to 100 °C": "unlimited growth, off the film's composition, with solid C favoured", "175 to 250 °C": "unlimited growth, off the film's composition, with solid C favoured", "275 °C": "unlimited growth, off the film's composition, with solid Al2O3 favoured", "325 to 350 °C": "unlimited growth, off the film's composition, with solid C favoured; the co-reactant by itself, from the clean face, goes on depositing its own metal", "375 °C": "unlimited growth, with solid C favoured; a dose converts or removes nearly all of the main solid within reach, so the amounts may depend on that assumed depth", "400 °C": "unlimited growth, off the film's composition, with solid Al2O3 favoured; a dose converts or removes nearly all of the main solid within reach, so the amounts may depend on that assumed depth", "425 to 450 °C": "unlimited growth, with solid C favoured; a dose converts or removes nearly all of the main solid within reach, so the amounts may depend on that assumed depth", "475 °C": "unlimited growth, with solid Al2O3 favoured; a dose converts or removes nearly all of the main solid within reach, so the amounts may depend on that assumed depth", "500 °C": "unlimited growth, off the film's composition, with solid Al2O3 favoured"}, "°C": [100, 200, 250, 300, 350, 400], "Ni in a cycle": [6.6, 55], "Al in a cycle": [0], "atoms from Al(CH3)3 alone, in one dose after a long exposure of the clean face": [0, 0, 0.61, 5.2, 20, 40], "atoms a nm² in a cycle with longer doses of Ni(dmap)2": {"125 °C, where a longer dose's amounts are still changing": {"times as long": [100], "Ni": [3.1, 14], "Al": [0.027, 0.026, 0.018]}, "150 °C, where a longer dose's amounts are still changing": {"times as long": [100], "Ni": [5.8, 27], "Al": [0.092]}}, "still_changing_in_the_last_cycle": "50 and 150 to 350 °C", "earlier_cycles_that_did_grow_where_the_last_doesn't,_if_ten_or_more": {"50 °C": 12, "300 °C": 56}, "C left in broken ligands by its first dose": [0, 5.5, 4.1, 3.5], "at_50_°C_where_the_cycles_give_no_growth": {"most_limiting_step": "CH3CH* + H* → C2H5*, in the dose and purge of H2. Its barrier on the bare face is 0.43 eV. Made ten times faster both ways, it raises the growth a few cycles later from 0.09 to 0.41, the most of 21 tried that pile up no residue. Over the last 20 of 200 more cycles the mean growth is 0.41 with that haste, and 0.09 without."}}, "r²SCAN+rVV10": {"outcomes": {"50 °C": "no growth of NiAl, with solid C favoured", "75 to 150 °C": "no growth of NiAl, with solid Al2O3 favoured", "175 °C": "unlimited growth, off the film's composition, with solid C favoured; the precursor by itself deposits more if its residues can form Ni3C (which is unstable to its elements at 300 °C, and so stands for an impure film)", "200 °C": "self-limited growth, off the film's composition, with solid Al2O3 favoured", "225 °C": "self-limited growth, with solid Al2O3 favoured; the precursor by itself deposits more if its residues can form Ni3C (which is unstable to its elements at 300 °C, and so stands for an impure film)", "250 °C": "self-limited growth, with solid Al2O3 favoured; a dose converts or removes nearly all of the main solid within reach, so the amounts may depend on that assumed depth", "275 to 300 °C": "no growth of NiAl, with solid Al2O3 favoured", "325 to 350 °C": "the cycles deposit an excess of the co-reactant's metal, with solid Al2O3 favoured", "375 °C": "growth, off the film's composition, with solid Al2O3 favoured; the deposit rises steeply with a longer dose of Al(CH3)3, to several layers", "425 °C": "growth, off the film's composition, with solid Al2O3 favoured; the deposit rises steeply with a longer dose of Al(CH3)3, to several layers; the precursor by itself deposits more if its residues can form Ni3C (which is unstable to its elements at 300 °C, and so stands for an impure film)", "450 °C": "unlimited growth, with solid Al2O3 favoured; a dose converts or removes nearly all of the main solid within reach, so the amounts may depend on that assumed depth", "475 °C": "unlimited growth, with solid C favoured; a dose converts or removes nearly all of the main solid within reach, so the amounts may depend on that assumed depth"}, "°C": [100, 200, 250, 300, 350, 400], "Ni in a cycle": [0, 0, 0.35], "Al in a cycle": [0, 0.063, 12], "Ni from the precursor alone, with no sink for its carbon": [0, 0, 0], "atoms a nm² in a cycle with longer doses of Ni(dmap)2": {"200 °C, where a longer dose's amounts are still changing": {"times as long": [100], "Ni": [2.4, 11]}, "225 °C, where a longer dose's amounts are still changing": {"times as long": [100, 1000], "Ni": [20, 33], "Al": [5.6, 5.6, 5.6]}, "250 °C, where a longer dose's amounts are still changing": {"times as long": [100], "Ni": [7.7, 31], "Al": [5.0]}, "375 °C, where a longer dose's amounts are still changing": {"times as long": [100], "Al": [6.9]}}, "atoms a nm² in a cycle with longer doses of Al(CH3)3": {"375 °C, where a longer dose's amounts are still changing": {"times as long": [100], "Ni": [31], "Al": [14, 54]}}, "still_changing_in_the_last_cycle": "50, 100 to 200, 275 and 375 to 425 °C", "earlier_cycles_that_did_grow_where_the_last_doesn't,_if_ten_or_more": {"150 °C": 26, "275 °C": 37, "300 °C": 49}, "where_the_layer_swings_from_cycle_to_cycle_so_that_the_last_ones'_mean_is_given": "250 and 500 °C", "C left in broken ligands by its first dose": [0.0052, 9.4], "at_150_°C_where_the_cycles_give_no_growth": {"most_limiting_step": "Ni(dmap)2* → Ni(CH3N(CH3)CH2C(CH3)O)(dmap)* + H*, in the dose and purge of Ni(dmap)2. Its barrier on the bare face is 1.27 eV. Made ten times faster both ways, it raises the growth a few cycles later from 0.019 to 0.061, the most of 3 tried that pile up no residue. Over the last 20 of 200 more cycles the mean growth is 0.038 with that haste, and 0.01 without."}}, "optB88-vdW": {"°C": [100, 200, 250, 300, 350, 400], "Al in a cycle": [0, 5.0], "atoms from Al(CH3)3 alone, in one dose after a long exposure of the clean face": [0, 0, 0, 0, 0, 0.065, 0.2], "atoms a nm² in a cycle with longer doses of Ni(dmap)2": {"300 °C, where a longer dose's amounts are still changing": {"times as long": [100], "Ni": [20, 26], "Al": [14, 12]}, "325 °C, where a longer dose's amounts are still changing": {"times as long": [100], "Ni": [12, 16], "Al": [16, 19]}, "350 °C, where a longer dose's amounts are still changing": {"times as long": [100], "Ni": [5.7], "Al": [8.5, 20]}, "375 °C": {"times as long": [100], "Ni": [3.6], "Al": [5.3, 3.5]}, "400 °C, where a longer dose's amounts are still changing": {"times as long": [100], "Ni": [9.3, 11], "Al": [14]}}, "atoms a nm² in a cycle with longer doses of Al(CH3)3": {"300 °C, where a longer dose's amounts are still changing": {"times as long": [100], "Ni": [24], "Al": [37, 37]}, "325 °C, where a longer dose's amounts are still changing": {"times as long": [100], "Ni": [11], "Al": [30]}, "350 °C, where a longer dose's amounts are still changing": {"times as long": [100], "Ni": [32], "Al": [60]}, "375 °C": {"times as long": [100], "Ni": [72], "Al": [26, 140]}, "400 °C": {"times as long": [100], "Ni": [24, 170], "Al": [44, 340]}}, "still_changing_in_the_last_cycle": "275 to 350 °C", "where_the_layer_swings_from_cycle_to_cycle_so_that_the_last_ones'_mean_is_given": "375 to 525 °C", "C left in broken ligands by its first dose": [0, 0.87, 5.7, 3.6], "at_50_°C_where_the_cycles_give_no_growth": {"most_limiting_step": "Ni(dmap)2* → Ni(dmap)* + dmap*, in the dose and purge of Ni(dmap)2. Its barrier on the bare face is 0.79 eV. Made ten times faster both ways, it raises the growth a few cycles later from 0.11 to 0.29, the most of 21 tried that pile up no residue. Over the last 20 of 200 more cycles the mean growth is 0.23 with that haste, and 0.11 without."}}, "RPBE": {"°C": [100, 200, 250, 300, 350, 400], "Ni in a cycle": [0, 0, 0, 0, 0, 0, 0], "Al in a cycle": [0, 0, 0, 0.0055, 0], "Ni from the precursor alone, with no sink for its carbon": [0, 0, 0, 0, 0, 0, 0], "Ni from the precursor alone, if its residues can form solids, and its carbon graphite, with no barrier": [0, 0, 0, 0, 0, 0, 0], "atoms from Al(CH3)3 alone, in one dose after a long exposure of the clean face": [0, 0, 0, 0, 0.013, 0.034, 0.061], "still_changing_in_the_last_cycle": "325 °C", "C left in broken ligands by its first dose": [0, 0, 0, 0, 0, 0, 0], "at_375_°C_where_the_cycles_give_no_growth": {"left_on_each_nm2": {"Al(CH3)*": 4.1}, "most_limiting_step": "Ni(dmap)2* → Ni(dmap)* + dmap*, in the dose and purge of Ni(dmap)2. Its barrier on the bare face is 0.78 eV. Made ten times faster both ways, it raises the growth a few cycles later from 3.4e-05 to 0.00034, the most of 41 tried that pile up no residue. Over the last 20 of 200 more cycles the mean growth is 0.00034 with that haste, and 3.4e-05 without."}}, "rev-vdW-DF2, if every adsorbate crowds every other": {"50 to 150 °C": "no growth of NiAl, with solid C favoured", "175 °C": "self-limited growth, with solid C favoured", "200 °C": "no growth of NiAl, with solid Al2O3 favoured", "225 to 300 °C": "unlimited growth, off the film's composition, with solid Al2O3 favoured", "325 °C": "self-limited growth, off the film's composition, with solid Al2O3 favoured", "350 to 375 °C": "self-limited growth, off the film's composition, with solid Al2O3 favoured; a dose converts or removes nearly all of the main solid within reach, so the amounts may depend on that assumed depth", "525 to 650 °C": "unlimited growth, off the film's composition, with solid Al2O3 favoured"}}, "one_simulated_cycle": {"about": "Only the largest amounts are given.", "doses": [{"dose": "Ni(dmap)2", "gases_given_off_less_taken_up": {"CH3N(CH3)CH2C(CH3)O(g)": 0.49, "Hdmap(g)": 0.47, "HCN(g)": 0.0071, "CH3NCH2(g)": 0.0063}, "left_after_its_purge": {"O*": 7.5, "Al(dmap)(CH3)*": 1.3, "Ni*": 0.31, "C2H2*": 0.23}}, {"dose": "Al(CH3)3", "gases_given_off_less_taken_up": {"H2(g)": 3.6, "Al(CH3)3(g)": -3.5, "Al(dmap)(CH3)2(g)": 2.3, "CH4(g)": 0.082, "CH3CCH(g)": 0.077}, "left_after_its_purge": {"O*": 7.5, "Al(CH3)*": 3.5, "Ni*": 0.31, "C2H2*": 0.25, "C2*": 0.16, "CHC*": 0.082}, "change_in_solids": {}}, {"dose": "H2", "gases_given_off_less_taken_up": {"H2(g)": -0.23, "C2H4(g)": 0.051, "Al(CH3)3(g)": 0.047, "CH4(g)": 0.043}, "left_after_its_purge": {"O*": 7.5, "Al(CH3)*": 3.4, "Ni*": 0.31, "CHC*": 0.084, "CH3CC*": 0.053}, "change_in_solids": {"Ni(s)": -0.43}}]}, "simulated_window_up_to_400_°C": {"rev-vdW-DF2": "none", "r²SCAN+rVV10": "none", "optB88-vdW": "none", "RPBE": "none", "agreement": "No functional has one.", "rev-vdW-DF2, if every adsorbate crowds every other": "none", "self-limited growth, without the window's other conditions": {"rev-vdW-DF2": "125 to 150 °C", "r²SCAN+rVV10": "200 to 250 °C", "optB88-vdW": "75 to 100 and 300 to 350 °C", "RPBE": "none"}}}